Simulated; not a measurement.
{"formula": "CeO2", "space_group": "Fm-3m", "property": "point defect", "of": {"defect": "interstitial Co"}, "method": {"name": "HSE06 supercell at one k-point, with the atoms relaxed from where r²SCAN left them after a search in PBEsol, and corrected for its size, with r²SCAN's changes of energy in a larger supercell of 117 atoms", "program": "VASP 6.6.1, with our DFT code for the band gap and the permittivities, and pydefect 0.10.1 for the correction", "known_error": "Twelve levels of V to Ni in five semiconductors, none an oxide or halide, lay 0.2 eV too near the valence band on average and up to 0.75; those tests had no larger supercell and no relaxation in the hybrid. This method failed a later check on impurities of many sorts, though it would have passed without the cases in Ge. It missed 11 of 52 measured levels, and we allowed at most a fifth. With each missed one put at a band edge, it was off by 17% of the gap on average, and a guess of mid-gap by 24%. That leaves out 54 more, which it hadn't settled or hadn't been run for. Of the 33 in hosts other than Ge it missed 2, and was off by 9%, against that guess's 24%."}, "notes": ["Where Co has a partly filled d or f shell, its levels are less sure, since its starting structures and spins come from semilocal functionals, and a hybrid too can misplace such a shell. Much of the conduction-band bottom lies on Ce, whose 4f levels r²SCAN misplaces, so the defect's levels are less sure than usual.", "Only its likeliest places were calculated, so a lower one may have been missed. Only the nearest neighbours are listed, so longer bonds may be left out.", "The remaining notes are on the crystal's structure and ground state.", "The gap in r²SCAN is typically 20 to 30% too narrow, by our tests."], "caution": "Some of these results are doubtful; see the notes after them.", "values": {"host_band_gap_eV": 3.51, "stable_charges": [4, 3, 2, 1, 0], "further_charges_may_be_stable": true, "transition_levels": [{"charges": "+4/+3", "above_valence_band_eV": 0.36, "below_conduction_band_eV": 3.15}, {"charges": "+3/+2", "above_valence_band_eV": 0.62, "below_conduction_band_eV": 2.89}, {"charges": "+2/+1", "above_valence_band_eV": 3.16, "below_conduction_band_eV": 0.35}, {"charges": "+1/0", "above_valence_band_eV": null, "below_conduction_band_eV": null}], "capture_of_a_carrier": {"charge_before": 3, "captures": "electron", "zero_phonon_line_eV": 2.89, "relaxation_energy_eV": 1.24, "mean_phonon_energy_meV": 49, "huang_rhys_factor": 25.1, "classical_barrier_to_nonradiative_capture_eV": 0.55, "emission_peak_if_radiative_eV": 1.65, "emission_width_at_300_K_eV": 0.68}}, "structure": {"cell": {"a": 5.438}, "sites": [["Ce", "4a", 0, 0, 0], ["O", "8c", 0.25, 0.25, 0.25]], "relaxed_in": "r²SCAN", "starting_structure": "a measured one from the Crystallography Open Database"}, "ground_state": {"method": "r²SCAN", "program": "our DFT code", "energy_above_hull_meV_per_atom": 0, "magnetic_order": "none"}, "notes_on_the_results": {"notes": ["Charges from +4 to +1 were calculated, in a supercell of 60 atoms whose images lie 10.2 Å apart. There, at one mean-value k-point, away from Γ, VASP relaxed 21 defect structures with PBEsol, and then, with r²SCAN, the best at each charge that the defect held. A relaxation stops, often at its first step in the second functional, once it is predicted to gain under 4 meV more in the first or 8 meV in the second, and that gain is counted. One that runs out of steps may have up to 50 meV left. The size correction (after Kumagai and Oba) uses a static permittivity of 29.", "VASP then relaxed the perfect cell and four of the defect's structures in HSE06, on the same lattice. The perfect cell's atoms hardly moved. The valence-band top is the perfect cell's highest level, moved by r²SCAN's step from its k-point to the true top, and the gap of 3.5 eV is HSE06's by our DFT code.", "With r²SCAN, VASP also relaxed the states that are stable or nearly so in a larger supercell, of 117 atoms whose images lie 12.8 Å apart, and corrected them likewise. That changed their energies by +0.07 eV at +4, +0.04 eV at +3, +0.01 eV at +2 and −0.01 eV at +1. HSE06 wasn't run in that cell, and its energies at those charges are given the same changes.", "As the Fermi level rises through the gap, the defect's charge goes from +4 to +3, then +2, then +1, then 0. (+4/+3) lies 0.36 eV above the valence-band top and 3.15 eV below the conduction-band bottom. (+3/+2) lies 0.62 eV above the valence-band top and 2.89 eV below the conduction-band bottom. (+2/+1) lies 3.16 eV above the valence-band top and 0.35 eV below the conduction-band bottom. (+1/0) isn't settled: at a charge of 0, a further electron may well be held like the one before it, but this method can't show by how much. It isn't known whether the defect can turn negative.", "Counting from the valence-band top, the study from r²SCAN's energies, in the same gap, has (+4/+3) at 0.59 eV; (+3/+2) at 0.75 eV; (+2/0) not settled.", "At a charge of +3, with two unpaired electrons and 80% of the atoms' spin on one Co, it has 4 O at 1.95 Å. At a charge of +2, with three unpaired electrons and 84% of the atoms' spin on one Co, it has 8 O at 2.26 Å. At a charge of +4, with one unpaired electron and 68% of the atoms' spin on one Co, it has 6 O at 1.94 to 1.97 Å. At a charge of +1, with two unpaired electrons and 83% of the atoms' spin on one Co, it has 8 O at 2.22 to 2.53 Å.", "The defect's own relaxation in HSE06 gained 0.11 eV at +4, 0.08 eV at +3, 0.02 eV at +2 and 0.10 eV at +1.", "At a charge of +3 the defect can capture an electron from the conduction-band bottom, which frees 2.89 eV. The atoms then move, by 4.9 amu^½ Å in mass-weighted distance, and give 1.24 eV to phonons, so the emission peaks at 1.65 eV. Of that relaxation, 0.16 eV is the correction for the cell's size, mostly for the ions' polarisation beyond it. The motion and its forces are only those within the cell. By the forces that set off that motion, the phonons' mean energy is 49 meV, and so the Huang–Rhys factor is 25. That makes the band 0.58 eV wide at half its height in the cold, and 0.68 eV at 300 K. The two states' parabolas cross 0.55 eV up, which is the classical barrier to capture without light. Any error in HSE06's gap passes into these energies. Stiff modes rule the phonons' mean energy, so the Huang–Rhys factor is a lower bound. This isn't the light of a transition within Co's own d or f shells, which wasn't calculated. In our one test, HSE06 put the emission of C in GaN 0.6 eV too low.", "In r²SCAN another spin lay about as low at a charge of +3. The hybrid may not have been run with that spin, so such a charge may be more stable than it seems here.", "HSE06 often makes so wide a gap too narrow, by a few tenths of an eV or, in the widest, by over 2 eV, so levels may lie further from one edge or both than is given, and one just inside the true gap may be missed.", "The functionals r²SCAN and HSE06 agree that this defect can turn positive (a donor level), but not on its charges: in r²SCAN it is stable at a charge of +4, +3, +2 and 0; in HSE06 at +4, +3, +2, +1 and 0. A level counts here however deep it is, and needn't dope the crystal. Further charges may be stable in each. The defect has no settled list of charges in DD-RSH-CAM. Of the levels that can be compared, (+4/+3) differs most: r²SCAN and HSE06 put it 17% and 10% of the way up their gaps, and differ by 7% of the gap. Levels that aren't settled in r²SCAN, HSE06 or DD-RSH-CAM are left out of this comparison, and the functionals may differ more on those. These results aren't independent: each hybrid starts from r²SCAN's structures and spins and tries no other charge, and r²SCAN takes HSE06's band edges.", "Across a series of dopants between the atoms in this crystal, r²SCAN, HSE06 and DD-RSH-CAM mostly agree on the trend of the levels that all three give as values. Among 6 dopants, 20 pairs of those levels have the same charges and lie at least 5% of the gap apart in some functional, and all three put 16 of these pairs in the same order. That leaves out any level that one of them doesn't settle, on which they may agree less."]}, "run_times": {"this_property": ["Our DFT code, r²SCAN single point (3 atoms, 6×6×6 k-mesh): 2 s on 4 vCPUs (AMD EPYC).", "Our DFT code, HSE06 single point with band energies (3 atoms, 6×6×6 k-mesh, bands at 4 k-points): 15 s on 16 vCPUs (AMD EPYC).", "Our DFT code, r²SCAN single point with band energies (3 atoms, 432 k-points, bands at 4 k-points): 3 s on 4 vCPUs (AMD EPYC).", "Our DFT code, r²SCAN DFPT Γ-point phonons, permittivity and Born charges with their ground state (3 atoms, 7×7×7 k-mesh, 8×8×8 k-mesh for the field's response in a reduced basis, 12×12×12 k-mesh for the sum of the electric susceptibility): 41 s on 4 vCPUs (AMD EPYC).", "pydefect, finite-size charge corrections, 38 runs: 1 to 3 s each on 4 vCPUs, summing to 83 s.", "Its runs, timed or not, include those on the perfect crystal, and the semilocal search for the defect's structures."]}}